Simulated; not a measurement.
{"formula": "GaMoO4", "space_group": "I4_1md", "property": "orbital make-up of the electronic states", "method": {"name": "r²SCAN+U (U = 2.7 eV on Mo), with Löwdin's projections of the states", "program": "our DFT code", "known_error": "In our tests on eleven compounds of Cr to Ni, VASP's U, which acts on other orbitals than our DFT code's, gave the d states 1 to 9 points more of the valence edge, in one made the lowest empty state another band's, and moved the d states' centre up by up to 0.4 eV and the anion's p down by up to 0.6 in the five where those were compared, while another choice of orbitals often changes a share by 10 to 60% of itself."}, "notes": ["Our DFT code projects the states on free atoms' orbitals, made orthogonal by Löwdin's method, and our own script averages over energy, so counts and shares are approximate.", "A shell's centre is the mean energy of the middle 80% of its filled states, over all its element's atoms, and its marks are the means around their 10% and 90% points. Its count includes its share of the bonds, so a formally empty shell has one too.", "What a shell has below the lowest energy that is counted, as in the 2s bands of N, O and F, is left out, so its count can be short.", "Energies are from the valence-band top, and states are counted down to −12 eV, or −17 for Ga 4s. A shell may have gaps between its marks, so its centre is a mean and needn't be a level. Weight in a distant band can pull a mark far out, and the centre too.", "The U lowers the filled states of the shell that it acts on and raises the empty ones, so these figures depend on its size.", "The shares of the highest filled and the lowest empty state are means over any states that are degenerate with them. Those within 0.3 eV can differ, since a flatter band nearby can outweigh that state.", "The rest of the states lies in shells that aren't named, such as most elements' outer s, or in no orbital, as between the atoms. Most metals' empty p shells aren't projected on, so their neighbours' counts and shares take in part of that weight.", "The remaining notes are on the crystal's structure and ground state.", "The gap in r²SCAN+U may be too narrow, but a U on Mo or W can also open a gap in a crystal that is really a metal.", "r²SCAN+U can choose the wrong magnetic order, or give one to a crystal that really has none.", "A U can give moments to a compound with one d electron that really has none, as it does the metal SrVO₃, and VO₂, whose ions really pair."], "caution": "The crystal's structure or ground state is in some doubt; see the notes after the results.", "values": {"filled_shells": {"Ga 4s": {"electrons_per_atom": 0.5, "centre_eV": -6.16, "lower_mark_eV": -7.6, "upper_mark_eV": -2.1}, "Ga 4p": {"electrons_per_atom": 0.7, "centre_eV": -4.41, "lower_mark_eV": -6.2, "upper_mark_eV": -1.9}, "Mo 4d": {"electrons_per_atom": 3.5, "centre_eV": -3.82, "lower_mark_eV": -6.4, "upper_mark_eV": -0.3}, "O 2p": {"electrons_per_atom": 4.9, "centre_eV": -3.02, "lower_mark_eV": -5.9, "upper_mark_eV": -1.1}}, "shares_within_0.3_eV_of_the_valence_band_top_percent": {"Mo 4d": 52, "O 2p": 39, "Ga 4s": 3, "Ga 4p": 3, "the rest": 2}, "shares_within_0.3_eV_of_the_conduction_band_bottom_percent": {"Mo 4d": 68, "O 2p": 26, "Ga 4p": 1, "Ga 4s": 1, "the rest": 3}, "shares_of_the_highest_filled_state_percent": {"O 2p": 51, "Mo 4d": 42, "Ga 4s": 3, "Ga 4p": 1, "the rest": 3}, "shares_of_the_lowest_empty_state_percent": {"Mo 4d": 72, "O 2p": 25, "the rest": 3}}, "structure": {"cell": {"a": 6.411, "c": 6.196}, "sites": [["Ga", "4a", 0, 0, 0], ["Mo", "4a", 0, 0, 0.4819], ["O", "8b", 0, 0.1938, 0.2479], ["O", "8b", 0, 0.206, 0.7631]], "relaxed_in": "r²SCAN+U (U = 2.7 eV on Mo)", "starting_structure": "a calculated one from the Alexandria database"}, "ground_state": {"method": "r²SCAN+U", "program": "our DFT code", "energy_above_hull_meV_per_atom": 20, "magnetic_order": "antiferromagnetic"}, "notes_on_the_results": {"notes": ["The remaining notes are on the crystal's structure and ground state.", "The electrons with a U may settle in several states, and this is the lowest that a search found in this cell."]}, "run_times": {"this_property": ["Our DFT code, r²SCAN+U single point with density of states (12 atoms, 6×6×6 k-mesh, 13×13×13 k-mesh for the density of states, spin-polarised): 62 s on 16 vCPUs (AMD EPYC)."]}}